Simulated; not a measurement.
{"formula": "Ca2Au4Zn5", "space_group": "Fmmm", "property": "Mössbauer parameters", "of": {"nucleus": "197Au"}, "method": {"name": "r²SCAN", "program": "dft", "known_error": "Those of linear gold(I) were 11 to 38% too small, and those of square-planar gold(III) up to 1.9 mm/s off, most of all where the measured one is near zero."}, "notes": ["Spin–orbit coupling is left out, which can move the gradients at and beside Au. In our tests it moved some heavy elements' by next to nothing, and Bi's in Bi₂Se₃ by over half.", "The line was fitted to shifts from −1.47 to +2.45 mm/s, so one outside that range may be further off."], "values": {"sites": {"Au": {"isomer_shift_mm_per_s": null, "quadrupole_splitting_mm_per_s": -1.55, "Vzz_1e21_V_per_m2": -14.6, "asymmetry": 0.19, "Vzz_axis": "towards a neighbouring Zn"}}}, "structure": {"cell": {"a": 5.402, "b": 9.261, "c": 16.976}, "sites": [["Ca", "8i", 0, 0, 0.3619], ["Au", "16m", 0, 0.1611, 0.1284], ["Zn", "4a", 0, 0, 0], ["Zn", "8e", 0.25, 0.25, 0], ["Zn", "8f", 0.25, 0.25, 0.25]], "relaxed_in": "r²SCAN", "starting_structure": "a calculated one from the Alexandria database"}, "ground_state": {"method": "r²SCAN", "program": "dft", "energy_above_hull_meV_per_atom": 23, "magnetic_order": "none"}, "notes_on_the_results": {"notes": ["The parameters are for atoms at rest. Velocities are for the γ ray of 77.3 keV. The splitting has the sign of eQVzz, for the ground level's tabulated quadrupole moment Q of +547 mb (Stone, IAEA, INDC(NDS)-0833, 2021).", "At Au the isomer shift comes out as +3.59 mm/s.", "By Löwdin's projections in the DFT code, Au's d orbitals hold 9.74 electrons, and dxy + dx²−y² − (dxz + dyz)/2 − dz² is +0.02, with z along the axis of Vzz. These counts move charge from anions to cations, so they compare only between sites with like neighbours, and to about 0.03 electron. A positive imbalance makes Vzz more positive, but uneven p orbitals, which aren't counted, often outweigh it.", "The isomer shift is against a source in Pt, from the density at the nucleus by a straight line that is fitted to the measured shifts of 12 sites. It misses those by nearly a fifth of their range, so the shift isn't given as a value."]}, "run_times": {"this_property": ["r²SCAN single point with electric field gradients (11 atoms, 1,029 k-points): 65 s on 4 vCPUs (Intel Xeon).", "r²SCAN single point with electric field gradients on a coarser k-mesh as a check (11 atoms, 448 k-points): 22 s on 4 vCPUs (Intel Xeon).", "r²SCAN single point (11 atoms, 396 k-points): 46 s on 4 vCPUs (AMD EPYC).", "Together these used 8.9 vCPU-minutes."]}}